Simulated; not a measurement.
{"fragment": "CNC(CH3)NCO", "formula": "C4H3N2O", "face": "Ir(111)", "about": "Part of a network of reactions for the thermal atomic layer deposition of Ir on itself. The slab was cut from the crystal at rev-vdW-DF2's lattice (a = 3.859 Å), and is 11.1 Å thick, with its lowest 67% of atoms held. In rev-vdW-DF2's tests of this slab with Cl, CO and an adatom, a finer k-mesh than the energies' moved an energy of adsorption by up to 0.02 eV (1.0%), a wider cell (where the site was the same) by 0.05 eV (2.3%), and more held layers by 0.06 eV (2.9%), where the percentages are of those energies' mean size.", "method": "Plane-wave PAW DFT. rev-vdW-DF2 made the structures and vibrations, from starts that learned potentials proposed, and r²SCAN+rVV10, optB88-vdW and RPBE are single points on those structures. optB88-vdW is close kin to rev-vdW-DF2, so their agreement shows little, and RPBE has no dispersion, so it binds large fragments too weakly. A star marks what is adsorbed. Each fragment is alone in its cell on a clean face, where a film that grows is crowded and rough. Energies are electronic, with no zero-point energy unless they say so. The slab is Ir96, with its lowest 64 atoms held, in a cell of 1.03 nm² by 30 Å, with a dipole correction. Its k-mesh is 2×2 shifted for structures and 3×3 shifted for energies, which are extrapolated from a Gaussian smearing of 0.2 eV. Each energy had a search for lower electronic states. rev-vdW-DF2's also tested for a magnet, and the other methods have spin only where it found one. Free molecules and solids were relaxed in rev-vdW-DF2 too, in cells and meshes of their own, and each method has one cutoff for them and the slab. Atoms count as bonded within 1.22 times the sum of their covalent radii plus 0.1 Å, and hollows of different stacking aren't told apart. Wavenumbers are with the slab held still, so by the reduced mass the stretch of a bond to one of its atoms is too low, by up to about half where that atom is much the lighter.", "search": "The learned potential PET-MAD relaxed 112 starts, which were made by docking it at random sites. It then tried 96 changes to the lowest. Another learned potential relaxed 144 more starts. DFT relaxed 4 of the proposed structures.", "known_errors": ["Against 9 binding energies of H, O and small molecules on Ru, Rh and Ir, derived from measurements, the mean absolute error was 0.33 eV (29% of the mean size) in rev-vdW-DF2, 0.49 (43%) in r²SCAN+rVV10, 0.33 (29%) in optB88-vdW and 0.29 (25%) in RPBE. In rev-vdW-DF2, all of them were too strong. RPBE's error is mostly that of NH₃ and two alkanes, which it binds too weakly or not at all. In rev-vdW-DF2, 7 differences between them of over 0.2 eV (0.61 on average) were 25% off, and 100% had the right sign. So rev-vdW-DF2 missed our pass mark (0.2 eV and 25%, with differences under 50% off and 85% right in sign). Trends between faces are barely tested. No measured case had a halogen, a precursor or a large ligand, or was on Mo or a compound.", "A random 75 early fragments were searched again, about three times as hard and from another seed. In rev-vdW-DF2 that found a state over 0.1 eV lower (3% of a mean formation energy) in 6 of them, by at most 0.8 eV. The larger ones among them had had about 50 to 65 starts on PET-MAD, where later ones have 112."], "first_starts_that_became_something_else_on_PET-MAD": {"cyclo[C(CH3)NC(O)CN]*": 2}, "formation_energy_eV": {"reaction": "4 CH4(g) + 2 NH3(g) + H2O(g) → CNC(CH3)NCO* + 10.5 H2(g)", "rev-vdW-DF2": 4.84, "r²SCAN+rVV10": 5.46, "optB88-vdW": 4.79, "RPBE": 6.8, "range": "2.01 eV, 37% of their mean size (0.67 eV without RPBE)", "signs": "agree"}, "in_rev-vdW-DF2": {"bonded": "C to 3 Ir; N to 1 Ir; C to 1 Ir", "bonds_to_the_slab_Å": {"C1–Ir(s)": [2.0, 2.05, 2.12], "N8–Ir(s)": [2.04], "C9–Ir(s)": [2.05]}, "own_bonds_Å": {"C1–N2": 1.33, "N2–C3": 1.32, "C3–C4": 1.49, "C3–N8": 1.37, "N8–C9": 1.41, "C9–O10": 1.21}, "bader_charge_e": -0.63, "bader_charges_e": {"C1": 0.18, "N2": -1.11, "C3": 0.99, "C4": 0.04, "N8": -1.04, "C9": 1.23, "O10": -1.08}, "work_function_eV": {"clean": 5.75, "with_it": 5.4}, "d_band_centre_of_the_bonded_atoms_when_clean_eV": -2.13, "largest_move_of_a_slab_atom_Å": 0.15, "wavenumbers_cm-1": "63 81 142 159 209 235 264 287 338 422 460 477 555 595 677 755 868 993 1013 1044 1255 1300 1360 1396 1416 1465 1669 2966 3016 3072", "poses_and_their_eV_above_it_on_the_structures_mesh": [["C to 3 Ir; N to 1 Ir; C to 1 Ir", 0.0], ["C to 3 Ir; N to 1 Ir; C to 1 Ir", 0.07], ["C to 3 Ir; N to 1 Ir; C to 1 Ir", 0.08], ["C to 3 Ir; C to 1 Ir; O to 1 Ir", 0.48]], "structure_Å": "C1 0.00 0.00 1.34; N2 0.09 -0.17 2.66; C3 1.01 -1.04 3.05; C4 1.15 -1.45 4.47; H5 2.18 -1.27 4.82; H6 0.44 -0.89 5.08; H7 0.97 -2.53 4.57; N8 1.81 -1.55 2.05; C9 2.57 -2.73 2.09; O10 2.92 -3.33 3.08; Ir(s) -1.33 -0.89 0.07; Ir(s) 1.50 -0.91 0.15; Ir(s) 0.08 1.55 0.08; Ir(s) 2.85 -3.27 0.13"}, "run_times": ["a search for a fragment's poses with the learned potential PET-MAD (106 atoms): 1,065 s on 16 vCPUs (Intel Xeon).", "relaxations with a learned potential, and not DFT (106 atoms): 42 s on one shared H100.", "rev-vdW-DF2 relaxation of a slab, 5 runs (96 to 106 atoms): 58 to 257 s each on 16 vCPUs (AMD EPYC, Intel Xeon).", "rev-vdW-DF2 single point on a slab, with a search for lower electronic states, 3 runs (96 to 106 atoms): 37 to 1,592 s each on 16 vCPUs (AMD EPYC, Intel Xeon).", "r²SCAN+rVV10 single point on a slab, with a search for lower electronic states, 2 runs (96 to 106 atoms): 276 to 291 s each on 16 vCPUs (AMD EPYC).", "optB88-vdW single point on a slab, with a search for lower electronic states, 2 runs (96 to 106 atoms): 70 to 140 s each on 16 vCPUs (AMD EPYC, Intel Xeon).", "RPBE single point on a slab, with a search for lower electronic states, 2 runs (96 to 106 atoms): 52 to 80 s each on 16 vCPUs (AMD EPYC).", "rev-vdW-DF2 force constants of an adsorbate by finite differences in the DFT code, 2 runs (106 atoms): 1,160 to 2,140 s each on 16 vCPUs (Intel Xeon)."]}